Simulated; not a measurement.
{"formula": "K2CuP2O7", "space_group": "Pnma", "property": "magnetic ground state among collinear orders", "method": {"name": "r²SCAN+U (U = 3 eV on Cu)", "program": "dft", "known_error": "It can choose the wrong order, or give one to a crystal that really has none, and on three antiferromagnets of divalent Cu in our tests, r²SCAN with a U made the strongest coupling 1.3 to 1.9 times the measured one. Its competing phases and elements may have used any of our builds. Put on one zero, their energies agreed within 0.13 meV per atom in nine of ten, but about one magnetic run in fifty ended in another state."}, "notes": ["The moments are spins alone, and a site's is that within a sphere whose radius is about 0.4 of its atom's shortest bond.", "A label such as O4 counts that element's sites, in the structure's order.", "In our tests on ten oxides and oxychlorides of divalent Cu, the gap in r²SCAN with a U missed measured ones by 0.4 eV on average, and was from 1.0 too narrow to 0.4 too wide."], "caution": "Some of these results are doubtful; see the notes after them.", "values": {"magnetic_order": "antiferromagnetic", "kind_of_order_is_decided_in_this_method": true, "net_moment_μB_per_formula_unit": 0.0, "site_moments_μB": {"Cu": [0.74, -0.74], "O4": [0.04, -0.04], "O5": [0.04, -0.04]}, "list_of_orders": [{"order": "spins opposed in all of the Cu–Cu pairs at 5.28 Å, half at 5.88 Å and half at 7.12 Å", "energy_meV_per_magnetic_atom": -12.0}, {"order": "spins opposed in all of the Cu–Cu pairs at 5.28 Å, half at 5.88 Å and all at 7.12 Å", "energy_meV_per_magnetic_atom": -12.0}, {"order": "the ground state's order (spins opposed in all of the Cu–Cu pairs at 5.28 Å, half at 5.88 Å and none at 7.12 Å)", "energy_meV_per_magnetic_atom": -12.0}, {"order": "spins opposed in none of the Cu–Cu pairs at 5.28 Å, all at 5.88 Å and none at 7.12 Å", "energy_meV_per_magnetic_atom": 0.0}, {"order": "parallel spins", "energy_meV_per_magnetic_atom": 0}]}, "structure": {"cell": {"a": 14.243, "b": 5.279, "c": 9.507}, "sites": [["K", "4c", 0.0885, 0.25, 0.1296], ["K", "4c", 0.2955, 0.25, 0.8684], ["Cu", "4c", 0.329, 0.25, 0.2423], ["P", "4c", 0.0538, 0.25, 0.7707], ["P", "4c", 0.193, 0.25, 0.5599], ["O", "4c", 0.0832, 0.25, 0.6049], ["O", "4c", 0.1963, 0.25, 0.4018], ["O", "4c", 0.4492, 0.25, 0.7228], ["O", "8d", 0.0984, 0.0124, 0.8365], ["O", "8d", 0.2347, 0.0087, 0.625]], "relaxed_in": "r²SCAN+U (U = 3 eV on Cu)", "starting_structure": "a calculated one from the Materials Project"}, "measured": ["Measurements find no magnetic order, down to 2 K, by susceptibility, heat capacity and NMR, on a polycrystal (Nath et al., arXiv:0804.1262, 2008)."], "ground_state": {"method": "r²SCAN+U", "program": "dft", "energy_above_hull_meV_per_atom": 0}, "notes_on_the_results": {"notes": ["By their coarse meshes of k-points, the list's energies can be several meV off.", "Spins are opposed in all of the Cu–Cu pairs at 5.28 Å and in half at 5.88 Å. The spins form (010) layers 2.6 Å apart, two up and two down.", "This is the lowest state found from 11 collinear starts. The list's distances and energies, per Cu, are from rougher runs with fewer k-points, on the structure relaxed from parallel spins. With the full k-points, and relaxed only where that promised a gain, this state lies 12.0 meV per Cu below parallel spins. Relaxing this order promised next to no gain, so its structure is the one to which the parallel start relaxed. The list leaves out further states, from 0.0 up.", "The electrons with a U may settle in several states, and this is the lowest that a search found in this cell."]}}